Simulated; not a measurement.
{"formula": "MgCrIr4Ga2", "space_group": "P4/mmm", "property": "Mössbauer parameters", "of": {"nucleus": "193Ir"}, "method": {"name": "r²SCAN", "program": "dft", "known_error": "These runs use the DFT code's usual PAW data, as the ground state did."}, "notes": ["The hyperfine field rests on the calculated magnetic order, leaves out its orbital and dipolar parts, which can be as large, and isn't given as a value. It has hardly been tested at this nucleus, and may be several times off.", "Spin–orbit coupling is left out, which can move the gradients at and beside Ir. In our tests it moved some heavy elements' by next to nothing, and Bi's in Bi₂Se₃ by over half.", "The gradients are those of the magnetic state, whose order, uneven filling of the orbitals or slight distortion can give a site a gradient or an asymmetry that the structure's symmetry forbids.", "A range runs over a site's atoms, which the magnetic state makes differ.", "The remaining notes are on the crystal's structure and ground state.", "r²SCAN can give a metal moments that are too large, or that the real one lacks, and can choose the wrong order."], "structure": {"cell": {"a": 4.285, "c": 6.04}, "sites": [["Mg", "1a", 0, 0, 0], ["Cr", "1d", 0.5, 0.5, 0.5], ["Ir", "4i", 0, 0.5, 0.2568], ["Ga", "1b", 0, 0, 0.5], ["Ga", "1c", 0.5, 0.5, 0]], "relaxed_in": "r²SCAN", "starting_structure": "a calculated one from the Open Quantum Materials Database"}, "values": {"sites": {"Ir": {"isomer_shift_mm_per_s": -0.6, "quadrupole_splitting_mm_per_s": {"from": 0.38, "to": 0.43}, "Vzz_1e21_V_per_m2": {"from": 2.38, "to": 2.73}, "asymmetry": {"from": 0.42, "to": 0.51}, "Vzz_axis": "at right angles to c", "contact_hyperfine_field_T": null}}}, "ground_state": {"method": "r²SCAN", "program": "dft", "energy_above_hull_meV_per_atom": 0, "magnetic_order": "antiferromagnetic"}, "notes_on_the_results": {"notes": ["The parameters are for atoms at rest. Velocities are for the γ ray of 73 keV. The splitting has the sign of eQVzz, for the ground level's tabulated quadrupole moment Q of +751 mb (Stone, IAEA, INDC(NDS)-0833, 2021).", "At Ir, a coarser mesh of k-points changes the quadrupole splitting by 0.04 mm/s.", "At Ir the calculation gives a contact hyperfine field of size 0.0 to 2.3 T.", "By Löwdin's projections in the DFT code, Ir's d orbitals hold 8.18 electrons, and dxy + dx²−y² − (dxz + dyz)/2 − dz² is +0.13, with z along the axis of Vzz. These counts move charge from anions to cations, so they compare only between sites with like neighbours, and to about 0.03 electron. A positive imbalance makes Vzz more positive, but uneven p orbitals, which aren't counted, often outweigh it.", "The isomer shift is against Ir metal, from the density at the nucleus by a straight line that is fitted to the measured shifts of 7 sites. So few sites make the known error itself unsure, and five of them are complex ions, which we calculated in salts of our own choice."]}, "run_times": {"this_property": ["r²SCAN single point with electric field gradients (16 atoms, 864 k-points, spin-polarised): 51 s on 16 vCPUs (Intel Xeon).", "r²SCAN single point with electric field gradients on a coarser k-mesh as a check (16 atoms, 384 k-points, spin-polarised): 57 s on 16 vCPUs (Intel Xeon).", "r²SCAN single point (16 atoms, 384 k-points, spin-polarised): 38 s on 16 vCPUs (Intel Xeon).", "Together these used 39 vCPU-minutes."]}}